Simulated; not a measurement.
{"formula": "BiCdS2Br", "space_group": "C2/m", "property": "dielectric response", "method": {"name": "r²SCAN perturbation theory, at 0 K", "program": "dft", "known_error": "In our tests of r²SCAN on salts of Pb or Bi, without spin–orbit coupling, the static permittivity was typically 17% from the measured one and up to 68% (12 crystals), and no electronic permittivity under 10 was compared with a measurement."}, "notes": ["The indices and the reflectance, at normal incidence, hold well below the gap and above the vibrations, and the polarisability is by Clausius and Mossotti's relation. A single permittivity is a mean over directions, and the single index and the reflectance follow from the mean electronic permittivity. The principal indices are listed lowest first, and the birefringence is their spread.", "Tensors have x along a and y in the plane of a and b, and a Born tensor is that of the atom at its site's listed position, with a row for each direction of the field. An element's sites are numbered in the structure's order.", "The listed frequencies are harmonic, at Γ and transverse, with each degenerate set given once. Stability away from Γ wasn't calculated.", "The remaining notes are on the crystal's structure and ground state.", "Without spin–orbit coupling, the gap in r²SCAN of a compound of Pb, Bi or Po can be far wider than the real one, as it is in PbTe and Bi₂Te₃.", "With spin–orbit coupling a gap in r²SCAN is usually too narrow, so it needn't be nearer the real one than the gap without."], "caution": "Some of these results are doubtful; see the notes after them.", "values": {"static_permittivity": 31.5, "electronic_permittivity": 7.38, "ionic_permittivity": 24.1, "refractive_index": 2.72, "principal_refractive_indices": [2.512, 2.683, 2.938], "birefringence": 0.426, "reflectance_below_the_gap": 0.213, "electronic_polarisability_Å3_per_formula_unit": 20.6, "static_permittivity_tensor": [[20.9, 0, 5.9], [0, 53.4, 0], [5.9, 0, 20.2]], "electronic_permittivity_tensor": [[6.84, 0, 0.44], [0, 8.63, 0], [0.44, 0, 6.67]], "born_charges_e": [{"site": "Bi", "mean": 4.18, "tensor": [[3.09, 0, 0.42], [0, 6.02, 0], [0.47, 0, 3.43]]}, {"site": "Cd1", "mean": 2.86, "tensor": [[3.96, 0, -0.68], [0, 3.06, 0], [-0.39, 0, 1.57]]}, {"site": "Cd2", "mean": 3.0, "tensor": [[2.81, 0, 0.91], [0, 2.69, 0], [0.18, 0, 3.5]]}, {"site": "S1", "mean": -2.6, "tensor": [[-2.18, 0, -0.38], [0, -3.69, 0], [-0.62, 0, -1.94]]}, {"site": "S2", "mean": -2.69, "tensor": [[-2.65, 0, -0.43], [0, -3.37, 0], [-0.24, 0, -2.05]]}, {"site": "Br", "mean": -1.82, "tensor": [[-1.64, 0, 0.28], [0, -1.83, 0], [0.5, 0, -1.98]]}], "infrared_active_frequencies_cm-1": [37, 48, 58, 61, 73, 89, 107, 123, 126, 131, 176, 228, 253, 272, 303], "permittivity_that_each_adds": [4.97, 1.64, 2.33, 0.02, 0.99, 0.26, 6.92, 1.44, 2.88, 1.09, 0.85, 0.13, 0.17, 0.42, 0.02], "other_optical_frequencies_cm-1": [31, 61, 75, 83, 88, 128, 175, 178, 220, 263, 282, 287], "highest_polar_longitudinal_frequency_cm-1": 307}, "structure": {"cell": {"a": 13.073, "b": 4.03, "c": 9.656, "beta": 91.58}, "sites": [["Bi", "4i", 0.283, 0, 0.1941], ["Cd", "2a", 0, 0, 0], ["Cd", "2c", 0, 0, 0.5], ["S", "4i", 0.0812, 0, 0.7564], ["S", "4i", 0.3563, 0, 0.9464], ["Br", "4i", 0.3625, 0, 0.57]], "relaxed_in": "r²SCAN", "starting_structure": "a measured one from the Crystallography Open Database"}, "ground_state": {"method": "r²SCAN", "program": "dft", "energy_above_hull_meV_per_atom": 0, "magnetic_order": "none"}, "notes_on_the_results": {"notes": ["The k-mesh may be coarse for the vibrations. It wasn't refined further, since a small error in their forces would change the static permittivity by under 4%.", "Of the 24.1 that the ions add to the mean permittivity, 6.92 comes from the vibration at 107 cm⁻¹ (kinetic energy 44% Cd, 27% S and 25% Br), 4.97 from that at 37 cm⁻¹ (41% Cd, 32% Br and 27% Bi) and 2.88 from that at 126 cm⁻¹ (59% S, 25% Br and 12% Cd). The polar vibrations' mean frequency, weighted by what each adds and taken over inverse squares, is 62 cm⁻¹.", "The lowest optical vibration's kinetic energy is 97% Bi, and the highest one's 93% S.", "The structure's symmetry forbids piezoelectricity."]}, "run_times": {"this_property": ["r²SCAN DFPT Γ-point phonons, permittivity and Born charges with their ground state (10 atoms, 60 k-points, further k-points of its own for the field's response): 53 s on 16 vCPUs (AMD EPYC)."]}}